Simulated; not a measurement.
{"formula": "CePuI4", "space_group": "Imma", "property": "Bader charges", "method": {"name": "r²SCAN+U (U = 1 eV on Ce and 1 eV on Pu), with Bader's analysis of the density", "program": "our DFT code", "known_error": "In our tests on over 100 crystals, our DFT code's and VASP's mean charges of an element differed by 0.01 e in the median, and by about 0.3 e at most, in perchlorates, where our DFT code's match a calculation with all the electrons."}, "notes": ["A Bader charge is not an oxidation state: in a salt it's usually smaller, and in an alloy it also counts how the atoms share the space.", "Our own script averages the atoms' charges, and gives any maximum of the density on a bond between two like atoms of a non-metal or metalloid to those atoms.", "Electrons between the atoms, as in an electride, count as an atom's unless the density has a maximum there.", "The values leave out spin–orbit coupling.", "The remaining notes are on the crystal's structure and ground state.", "The ground state's moments on plutonium are the spins alone, without the orbital moments that spin–orbit coupling brings. The real moments on plutonium, and their order, may be quite different, and in many such metals they vanish.", "r²SCAN+U can choose the wrong magnetic order, or give one to a crystal that really has none."], "caution": "The crystal's structure or ground state is in some doubt; see the notes after the results.", "structure": {"cell": {"a": 9.195, "b": 8.739, "c": 12.9}, "sites": [["Ce", "4a", 0, 0, 0], ["Pu", "4c", 0.25, 0.25, 0.25], ["I", "8h", 0, 0.0105, 0.7487], ["I", "8i", 0.237, 0.25, 0.5008]], "relaxed_in": "r²SCAN+U (U = 1 eV on Ce and 1 eV on Pu)", "starting_structure": "a calculated one from the Alexandria database"}, "values": {"mean_charges_e": {"Ce": 1.53, "Pu": 1.4, "I": -0.73}, "mean_basin_volumes_Å3": {"Ce": 25.5, "Pu": 25.8, "I": 51.0}}, "ground_state": {"method": "r²SCAN+U", "program": "our DFT code", "energy_above_hull_meV_per_atom": 23, "magnetic_order": "ferromagnetic"}, "notes_on_the_results": {"notes": ["The remaining notes are on the crystal's structure and ground state.", "The lowest calculated mixture of competing phases rests on the fitted energy of Pu, with which that metal's compounds can be off by 1 eV for each of its atoms. Alloys and other metal-rich compounds of Pu are left out in r²SCAN+U, and one of them might lower the mixture.", "The crystal comes out as a metal with its U, which suits insulators: a U favours moments, and an order of charges or orbitals that would open a gap can be missed.", "Spin–orbit coupling takes the ground state's density of states at the Fermi level from 0.53 to 0.67 per eV per atom."]}, "run_times": {"this_property": ["Our DFT code, r²SCAN+U single point with Bader charges (12 atoms, 192 k-points, spin-polarised): 4.7 min on 16 vCPUs (Intel Xeon)."]}}